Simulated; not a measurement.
{"title": "On InF₃(01-12), one In atom takes 2 PMe₃", "sort": "ligand addition", "process": "A model of a step in thermal atomic layer etching. Materials and reagents are varied systematically, so this pair needn't be a known or workable etch.", "surface": "InF₃(01-12). The reacting atom is one of the top In atoms, chosen for its low coordination. It starts with 6 F as neighbours, of which no F is terminal.", "notation": "Each energy is that of its equation's right side less the left, so it's negative where energy is released. What isn't in square brackets is a gas. PMe₃ is trimethylphosphine.", "series": [{"series": "On fluorides and fluorinated surfaces, a metal atom takes 2 PMe₃", "what_changes": "the surface", "here": "InF₃(01-12)"}, {"series": "On InF₃(01-12), one In atom takes 2 of a neutral base", "what_changes": "the ligand", "here": "PMe₃"}, {"series": "On InF₃(01-12), one In atom takes one PMe₃ after another", "what_changes": "their number", "here": 2}], "method": {"slab": "The slab was cut from the crystal, at r²SCAN+rVV10's lattice, as a stoichiometric and nonpolar one whose ending the learned potential PET-MAD chose. Both its sides were relaxed in r²SCAN+rVV10 before its lowest atoms were held. As it relaxed, the face rebuilt itself, so that its top octahedra share edges in pairs, and none has a terminal F. For this record DFT relaxed all but the 24 held atoms of the slab's 96 (In₂₄F₇₂), in a periodic cell of 11.46 by 11.74 Å at 61° (1.17 nm²) that is 30 Å high.", "dft": "Plane-wave PAW DFT in our DFT code, with a cutoff of 570 eV (around which the plane waves fade out), the Γ point alone, Gaussian smearing of 0.02 eV and a dipole correction. Each gas is one molecule in a box, at the same cutoff. Structures were converged on r²SCAN+rVV10's own forces, to 0.03 eV/Å unless a doubt says otherwise, by our optimiser, in which a learned potential only chooses the next point. Each energy is then a single point with a search for lower electronic states, magnetic ones included. The values in HSE06-D3(BJ), rev-vdW-DF2, RPBE and ωB97M-V are such single points on r²SCAN+rVV10's structures, and not those methods' own minima or saddles. RPBE has no dispersion term, so can put a state that dispersion binds, as it does a large adsorbed molecule, far too high.", "search": "Each changed surface was searched with the potential PET-MAD-S 1.6, learned from r²SCAN without spin, with D3(BJ) added, in 144 to 480 relaxations from random starts, short hot dynamics, ligands placed anew and hops of anions. Only forms in which every ligand is whole and bonded to the reacting atom, and no other metal atom has moved by over 1.6 Å, were counted. Those counts include a deeper search, from new starts and with more moves of anions, for the surface without its In atom and 3 F. The vacancy was also searched without the limit on moves, which found nothing over 0.1 eV below the given form. More starts were then made from these states' forms and their relatives' (with other ligands, or more or fewer, on this slab or a like one), and most were first relaxed and ranked with a second learned potential. Such a start led DFT to the given form of [the surface without its In atom and 3 F]. This record's counts and times leave out that ranking, and the starts that weren't kept. Molecules' shapes and spins were searched with the learned potential OrbMol-v2. DFT relaxed the lowest one or few of each, and its own lowest is given. A lower form may exist.", "crystal": "The bulk crystal is InF₃ in the space group R-3c, relaxed in r²SCAN+rVV10, with a 5×5×5 mesh of k-points."}, "known_errors": ["This sort of step hasn't been checked against measurements on surfaces.", "A search with twice the effort and another seed led DFT to a form of one of the changed surfaces over 0.1 eV lower in 11 of 46 repeated cases (by up to 1.33 eV). Those repeats were made without any deeper search. On halides, slabs with 1.5 to 2.1 times the atoms changed 12 cases' energies by 0.076 eV on average (2.1% of their mean size), and by at most 0.22. VASP, on the same structures and where it found the same total moments, changed 26 cases' energies by 0.035 eV on average (1.3% of their mean size), and by at most 0.18. A finer k-mesh changed 24 cases' energies by 0.007 eV on average (0.2% of their mean size), and by at most 0.08.", "With two or more ligands on the atom, one search alone can miss a far lower form. ", "Molecules and crystals passed our check of the changes between like cases, against measured or tabulated enthalpies, which include the vibrations that these energies lack. r²SCAN+rVV10's mean errors, with their shares of the enthalpies' mean size, were 0.17 eV (5%) for 19 sublimations of halides, 0.10 eV (9%) for 13 gaseous dimers and adducts, 0.31 eV (33%) for 9 gas reactions that each exchange two to four F for Cl (half of it from InF₃ alone) and 0.33 eV (35%) for 4 reactions that form gaseous acetylacetonates. In the first two groups its values mostly lie above the enthalpies. On r²SCAN+rVV10's structures the four shares were 4, 8, 50 and 52% in HSE06-D3(BJ); 11, 10, 39 and 46% in rev-vdW-DF2; 43, 42, 41 and 53% in RPBE; 4, 5, 35 and 24% in ωB97M-V.", "Energies are electronic ones, extrapolated to no smearing, with no zero-point, thermal or entropy terms and no spin–orbit coupling. They hold for this slab and coverage, and the slab's size wasn't varied for this case.", "These are differences between minima. No barrier was calculated, nor any decomposition of the ligands, and each gas is the one written molecule, though some would condense or form larger ones."], "values": [{"quantity": "energy for the atom to leave as its plain halide", "definition": "[the starting surface] → [the surface without its In atom and 3 F] + InF₃", "eV": {"r²SCAN+rVV10": 4.86, "HSE06-D3(BJ)": 4.41, "rev-vdW-DF2": 3.85, "RPBE": 2.49, "ωB97M-V": 4.68}, "agreement": "The 4 methods with dispersion agree on the sign, and span 1.01 eV, or 21% of r²SCAN+rVV10's value. RPBE, without dispersion, has the same sign as r²SCAN+rVV10."}, {"quantity": "energy of the whole removal from this site", "definition": "[the starting surface] + 2 PMe₃ → [the surface without its In atom and 3 F] + InF₃(PMe₃)₂", "eV": {"r²SCAN+rVV10": 1.99, "HSE06-D3(BJ)": 1.64, "rev-vdW-DF2": 1.31, "RPBE": 0.55, "ωB97M-V": 2.03}, "agreement": "The 4 methods with dispersion agree on the sign, and span 0.72 eV, or 36% of r²SCAN+rVV10's value. RPBE, without dispersion, has the same sign as r²SCAN+rVV10."}, {"quantity": "energy of the whole removal from the bulk crystal", "definition": "[one In atom's share of the bulk crystal] + 2 PMe₃ → InF₃(PMe₃)₂", "eV": {"r²SCAN+rVV10": 0.81, "HSE06-D3(BJ)": 0.56, "rev-vdW-DF2": 0.4, "RPBE": 0.01, "ωB97M-V": 0.86}, "agreement": "The 4 methods with dispersion agree on the sign, and span 0.46 eV, or 57% of r²SCAN+rVV10's value."}], "notes": ["In 144 relaxations, from the site as it was prepared, the potential found no minimum for the In atom with 2 PMe₃ on it, or for a state on the way to it. Most often a ligand was no longer bonded to the reacting atom. So the values that need it aren't given."], "states": {"about": "All of these are r²SCAN+rVV10's, unless a key names another method. An atom's number is its place in the cell, and a bonded neighbour is any atom within about 1.3 times the sum of the covalent radii. A slab's gap and edges are those of the whole thin slab at its k-points, surface states and underside included, so they aren't the material's own. Where a molecule has no bound empty level, its LUMO is a state of its box. The dipole is the whole cell's, and is positive where its positive end is on top. Numbers differ from state to state. Positions are those of the reacting atom, its ligands and their bonded neighbours, or of the atoms around a vacancy, with the vacuum along +z.", "each": [{"state": "the starting surface", "formula": "In₂₄F₇₂", "bonded_neighbours_Å": {"In22": "F41 2.08, F42 2.08, F74 2.09, F86 2.09, F88 2.10, F91 2.13"}, "bonds_that_tie_it_to_the_surface_Å": {"In22": [2.08, 2.08, 2.09, 2.09, 2.1, 2.13]}, "bader_charges_e": {"In22": 2.23}, "gap_eV": {"r²SCAN+rVV10": 4.75, "HSE06-D3(BJ)": 6.19}, "band_edges_from_the_vacuum_eV": {"r²SCAN+rVV10": {"highest_filled": -9.62, "lowest_empty": -4.87}, "HSE06-D3(BJ)": {"highest_filled": -10.73, "lowest_empty": -4.55}}, "dipole_e_Å": -0.01, "positions_Å": "In22 2.01 -0.08 14.93; F41 0.46 1.10 15.64; F42 1.37 0.62 13.08; F74 3.32 1.38 15.64; F86 3.42 -1.03 13.72; F88 0.45 -1.48 14.90; F91 3.22 -1.28 16.20"}, {"state": "the surface with 1 PMe₃ on its In atom", "formula": "In₂₄PC₃H₉F₇₂", "other_starts_relaxed_by_dft_lie_higher_by_eV": [0.0, 0.0, 0.0], "bonded_neighbours_Å": {"In22": "F86 2.06, F42 2.09, F41 2.11, F88 2.14, F74 2.17, P97 2.58"}, "bonds_that_tie_it_to_the_surface_Å": {"In22": [2.06, 2.09, 2.11, 2.14, 2.17]}, "ligands'_bonds_to_metal_atoms_Å": ["PMe₃: P97–In22 2.58"], "rise_from_its_starting_place_Å": 0.15, "bader_charges_e": {"In22": 2.0, "P97": 1.81, "sum over the ligands": 0.42}, "gap_eV": {"r²SCAN+rVV10": 3.31, "HSE06-D3(BJ)": 4.19}, "dipole_e_Å": 0.69}, {"state": "PMe₃", "formula": "PC₃H₉", "bader_charges_e": {"P1": 1.6}}, {"state": "the surface without its In atom and 3 F", "formula": "In₂₃F₆₉", "other_starts_relaxed_by_dft_lie_higher_by_eV": [0.22, 0.49, 0.71, 0.75], "bonded_neighbours_Å": {"F41": "In21 2.05, In8 2.10", "In21": "F40 1.93, F34 2.05, F41 2.05, F81 2.09, F69 2.09", "F40": "In21 1.93", "F84": "In9 2.07, In23 2.17", "F72": "In20 2.10, In17 2.14", "In23": "F59 2.07, F75 2.09, F68 2.10, F87 2.10, F74 2.15, F84 2.17", "F87": "In23 2.10, In9 2.14", "In9": "F84 2.07, F77 2.09, F82 2.10, F88 2.10, F43 2.10, F87 2.14"}, "gap_eV": {"r²SCAN+rVV10": 3.93, "HSE06-D3(BJ)": 5.39}, "dipole_e_Å": -0.36, "positions_Å": "In9 -5.19 -0.58 14.92; In21 -0.12 1.24 14.42; In23 -7.16 -3.26 14.96; F40 -0.06 1.31 16.34; F41 1.30 0.51 13.12; F72 3.00 3.24 15.85; F84 -6.94 -1.30 14.07; F87 -6.02 -2.05 16.24"}, {"state": "InF₃(PMe₃)₂", "formula": "InP₂C₆H₁₈F₃", "bonded_neighbours_Å": {"In1": "F4 2.00, F3 2.03, F2 2.03, P18 2.60, P5 2.60"}, "bader_charges_e": {"In1": 1.81, "F2": -0.79, "F3": -0.79, "F4": -0.78, "P5": 1.78, "P18": 1.78}, "homo_lumo_gap_eV": {"r²SCAN+rVV10": 5.52, "HSE06-D3(BJ)": 6.13}, "positions_Å": "In1 11.00 9.47 9.42; F2 11.50 11.24 8.56; F3 9.94 8.15 8.30; F4 11.53 9.05 11.30; P5 8.70 10.55 9.97; C6 7.98 11.12 8.41; C7 7.46 9.43 10.68; C8 8.71 12.01 11.05; H9 7.88 10.26 7.74; H10 7.01 11.59 8.56; H11 8.67 11.83 7.95; H12 7.79 9.10 11.67; H13 7.38 8.56 10.04; H14 6.48 9.91 10.77; H15 7.72 12.45 11.15; H16 9.08 11.73 12.04; H17 9.40 12.74 10.63; P18 13.17 8.58 8.30; C19 14.67 9.49 8.77; C20 13.58 6.82 8.52; C21 13.01 8.81 6.51; H22 14.87 9.34 9.83; H23 14.49 10.55 8.60; H24 15.54 9.16 8.19; H25 14.47 6.54 7.95; H26 12.73 6.22 8.19; H27 13.75 6.62 9.58; H28 13.91 8.49 5.98; H29 12.83 9.87 6.32; H30 12.15 8.24 6.16"}, {"state": "InF₃", "formula": "InF₃", "bonded_neighbours_Å": {"In1": "F4 1.92, F3 1.92, F2 1.92"}, "bader_charges_e": {"In1": 2.05, "F4": -0.68}}]}, "run_times": ["r²SCAN+rVV10 relaxation in our DFT code, with the learned potential PET-MAD choosing the steps, 15 runs (92 to 109 atoms): 27 to 208 s each on 16 vCPUs (AMD EPYC, AMD EPYC 9755, Intel Xeon).", "r²SCAN+rVV10 single point in our DFT code, with a search for lower electronic states, 15 runs (92 to 109 atoms): 34 to 109 s each on 16 vCPUs (AMD EPYC, AMD EPYC 9755, Intel Xeon).", "search for low forms with the learned potential PET-MAD and D3(BJ), 6 runs (92 to 109 atoms): 923 to 2,732 s each on 16 vCPUs (AMD EPYC, Intel Xeon).", "search for low forms with the learned potential PET-MAD and D3(BJ) (96 atoms): 1,426 s on 32 vCPUs (AMD EPYC).", "rev-vdW-DF2 single point in our DFT code, with a search for lower electronic states, 4 runs (92 to 109 atoms): 29 to 76 s each on 16 vCPUs (AMD EPYC, AMD EPYC 9755, Intel Xeon).", "RPBE single point in our DFT code, with a search for lower electronic states, 4 runs (92 to 109 atoms): 19 to 138 s each on 16 vCPUs (AMD EPYC, AMD EPYC 9755, Intel Xeon).", "HSE06-D3(BJ) single point in our DFT code, with a search for lower electronic states, 2 runs (92 to 96 atoms): 15 s each on one H200.", "ωB97M-V single point in our DFT code, with a search for lower electronic states, 2 runs (92 to 96 atoms): 20 to 52 s each on one H200.", "HSE06-D3(BJ) single point in our DFT code, with a search for lower electronic states (109 atoms): 341 s on 16 vCPUs (Intel Xeon).", "ωB97M-V single point in our DFT code, with a search for lower electronic states (109 atoms): 999 s on 16 vCPUs (Intel Xeon).", "search for a molecule's low forms with the learned potential OrbMol-v2, 3 runs (4 to 30 atoms): 17 to 120 s each on 8 vCPUs (AMD EPYC).", "r²SCAN+rVV10 relaxation of a molecule in our DFT code, with the learned potential OrbMol-v2 choosing the steps, 3 runs (4 to 30 atoms): 20 to 60 s each on 16 vCPUs (AMD EPYC).", "r²SCAN+rVV10 single point of a molecule in our DFT code, with a search for lower electronic states, 2 runs (4 to 13 atoms): 34 to 38 s each on 8 vCPUs (AMD EPYC).", "rev-vdW-DF2 single point of a molecule in our DFT code, with a search for lower electronic states, 2 runs (4 to 13 atoms): 21 to 22 s each on 8 vCPUs (AMD EPYC).", "RPBE single point of a molecule in our DFT code, with a search for lower electronic states, 2 runs (4 to 13 atoms): 11 to 13 s each on 8 vCPUs (AMD EPYC).", "HSE06-D3(BJ) single point of a molecule in our DFT code, with a search for lower electronic states, 2 runs (4 to 13 atoms): 23 to 32 s each on 8 vCPUs (AMD EPYC).", "ωB97M-V single point of a molecule in our DFT code, with a search for lower electronic states, 2 runs (4 to 13 atoms): 58 to 83 s each on 8 vCPUs (AMD EPYC).", "HSE06-D3(BJ) single point in our DFT code, with a search for lower electronic states (92 atoms): 12 s on one H100.", "ωB97M-V single point in our DFT code, with a search for lower electronic states (92 atoms): 25 s on one H100.", "r²SCAN+rVV10 single point of a molecule in our DFT code, with a search for lower electronic states (30 atoms): 85 s on 16 vCPUs (Intel Xeon).", "rev-vdW-DF2 single point of a molecule in our DFT code, with a search for lower electronic states (30 atoms): 91 s on 16 vCPUs (AMD EPYC 9755).", "RPBE single point of a molecule in our DFT code, with a search for lower electronic states (30 atoms): 61 s on 16 vCPUs (Intel Xeon).", "HSE06-D3(BJ) single point of a molecule in our DFT code, with a search for lower electronic states (30 atoms): 237 s on 16 vCPUs (Intel Xeon).", "a run of our DFT code that needed more memory (30 atoms): 104 s on 16 vCPUs (AMD EPYC).", "ωB97M-V single point of a molecule in our DFT code, with a search for lower electronic states (30 atoms): 436 s on 32 vCPUs (AMD EPYC 9755).", "r²SCAN+rVV10 single point of the bulk crystal in our DFT code, with a search for lower electronic states (8 atoms): 4 s on 16 vCPUs (AMD EPYC).", "rev-vdW-DF2 single point of the bulk crystal in our DFT code, with a search for lower electronic states (8 atoms): 5 s on 16 vCPUs (AMD EPYC).", "RPBE single point of the bulk crystal in our DFT code, with a search for lower electronic states (8 atoms): 4 s on 16 vCPUs (AMD EPYC).", "HSE06-D3(BJ) single point of the bulk crystal in our DFT code, with a search for lower electronic states (8 atoms): 83 s on 16 vCPUs (AMD EPYC).", "ωB97M-V single point of the bulk crystal in our DFT code, with a search for lower electronic states (8 atoms): 22 s on one H200."]}